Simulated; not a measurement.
{"formula": "Mg4AuSn", "space_group": "R-3m", "property": "relaxed structure and formation energy", "method": {"name": "r²SCAN", "program": "our DFT code", "known_error": "On alloys and other crystals with few anions or none in our tests, it missed measured formation enthalpies by 0.05 eV per atom and volumes by 1.5% on average. Its competing phases and elements may have used any of our builds. Put on one zero, their energies agreed within 0.13 meV per atom in nine of ten, but about one magnetic run in fifty ended in another state."}, "notes": ["A learned potential took the relaxation's first steps, and DFT finished it. No distortion of lower symmetry was looked for, except any that an order of spins or orbitals brings, so the crystal may be unstable against one.", "The values with spin–orbit coupling rest on a further run, with no atom moved. All the others leave it out. In our tests on six compounds, our DFT code and VASP differed by 0.01 eV per atom on average in the coupling's effect on the formation energy.", "The hull is built from a list of measured and predicted phases of these elements, in the same method. Most of those were relaxed by a learned potential and then loosely by DFT, which in a few left the potential's cell as it was.", "In our tests the cohesive energies of 22 transition metals missed by 0.4 eV per atom on average, and a compound carries its elements' errors in proportion.", "The states at the Fermi level are averaged over about 0.1 eV.", "A label such as Mg1 counts that element's sites, in the structure's order.", "The formation energy is relative to hcp Mg, fcc Au and grey Sn.", "r²SCAN puts grey tin, the reference for Sn, about 0.1 eV per atom too far below white tin, the metal (against the real difference in Mehl et al., arXiv:2010.07168). So a metal's formation energy can be about 0.1 eV too high for each Sn atom, as our fit to measured intermetallics also finds, with a wide scatter. That changes its energy above the hull only where elemental Sn is a competing phase."], "values": {"formation_energy_eV_per_atom": -0.325, "energy_above_hull_meV_per_atom": 61, "cohesive_energy_eV_per_atom": 2.58, "band_gap_eV": 0.0, "states_at_fermi_level_per_eV_per_atom": 0.37, "unenhanced_sommerfeld_coefficient_mJ_per_K2_per_mol_of_atoms": 0.87, "density_g_per_cm3": 4.81, "volume_Å3_per_atom": 23.77, "magnetic_order": "none", "formation_energy_with_spin_orbit_eV_per_atom": -0.339, "band_gap_with_spin_orbit_eV": 0.0, "states_at_fermi_level_with_spin_orbit_per_eV_per_atom": 0.37, "dimensions_of_bonding": 3, "is_polar": false, "nearest_neighbours_Å": {"Mg–Au": 2.74, "Mg–Sn": 2.89}, "neighbours": {"Mg1": "1 Au at 2.74 Å, 3 Sn at 2.89 Å and 6 Mg (3 at 3.29 and 3 at 3.44 Å)", "Mg2": "3 Au at 2.81 Å, 1 Sn at 2.98 Å and 6 Mg (3 at 3.16 and 3 at 3.29 Å)", "Au": "8 Mg (2 at 2.74 and 6 at 2.81 Å) [cube]", "Sn": "8 Mg (6 at 2.89 and 2 at 2.98 Å) [cube]"}, "lowest_mixture_of_other_formulas": [{"formula": "Mg2Sn", "space_group": "Fm-3m", "share_of_atoms": 0.5, "formation_energy_eV_per_atom": -0.26, "structure_is_from": "the Materials Project"}, {"formula": "Mg2Au", "space_group": "Pnma", "share_of_atoms": 0.5, "formation_energy_eV_per_atom": -0.512}], "energy_above_that_mixture_meV_per_atom": 61}, "structure": {"cell": {"a": 4.648, "c": 22.868}, "sites": [["Mg", "6c", 0, 0, 0.1196], ["Mg", "6c", 0, 0, 0.3697], ["Au", "3a", 0, 0, 0], ["Sn", "3b", 0, 0, 0.5]], "relaxed_in": "r²SCAN", "before_relaxation": {"source": "a calculated one from the Alexandria database", "space_group": "R-3m", "cell": {"a": 4.663, "c": 23.219}, "sites": [["Mg", "6c", 0, 0, 0.1186], ["Mg", "6c", 0, 0, 0.3703], ["Au", "3a", 0, 0, 0], ["Sn", "3b", 0, 0, 0.5]]}}, "notes_on_the_results": {"notes": ["Another structure of this formula, one from Alexandria in space group Pnma, lies 19 meV per atom below the crystal. That structure has a formation energy of −0.344 eV per atom and 21.2 Å³ per atom, and is listed with 24 atoms in its primitive cell. On its own mesh of k-points, that structure's gap is zero in r²SCAN.", "No moments survive from a start with parallel spins. The first, coarse run had moments, which died in the relaxation."]}, "run_times": {"relaxation_and_ground_state": ["The learned potential PET-MAD, first guess at the structure, which DFT may not use (6 atoms): 9 s on 4 vCPUs (Intel Xeon).", "Our DFT code, r²SCAN single point, 4 runs (6 atoms): from 8 s (256 k-points, light settings) to 16 s (256 k-points, spin-polarised, light settings) on 4 vCPUs (Intel Xeon), summing to 49 s.", "Our DFT code, r²SCAN relaxation (6 atoms, 256 k-points, spin-polarised, 4 steps): 10 s on 16 vCPUs (Intel Xeon).", "Our DFT code, r²SCAN single point with band energies (6 atoms, 338 k-points, bands at 154 k-points): 18 s on 4 vCPUs (Intel Xeon).", "Our DFT code, r²SCAN single point with density of states (6 atoms, 196 k-points, 1,568-point k-mesh for the density of states): 12 s on 4 vCPUs (Intel Xeon).", "Our DFT code, r²SCAN+SOC single point with density of states (6 atoms, 196 k-points, 1,568-point k-mesh for the density of states): 10 s on 16 vCPUs (Intel Xeon).", "Together these used 11 vCPU-minutes."]}}